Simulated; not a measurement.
{"film": "amorphous In–Ga–Zn oxide (In:Ga:Zn = 1:2:1)", "defect": "one added H", "series": "Added H atoms in amorphous In–Ga–Zn oxide (In:Ga:Zn = 1:2:1), from site to site", "method": "Plane-wave PAW DFT in our DFT code, at the one k-point (¼, ¼, ¼) and at the film's own fixed lattice. r²SCAN found the structures, with the middle of a smooth cutoff at 330 eV in the searches and then at 540 eV. HSE06, DD-PBE0 and HISS are single points at those structures, at 510 eV. DD-PBE0 has 1/ε∞ = 0.287 of exact exchange, by the film's calculated ε∞, and HISS is a double range-separated hybrid. An even number of electrons was relaxed without spin, and then tested for a lower magnetic state in r²SCAN, but in the hybrids only at saddles with a narrow gap. \"HSE06, relaxed\" is no single point, but has each structure converged again in HSE06. At each charge DFT relaxed starting structures about the site, and for a full shell that stayed there a learned potential proposed more. The lowest form at the site was taken, which needn't be the lowest in the cell. Where hops were searched, it then settled, step by step, into any lower minimum that it reaches with its electrons kept, either over less than 0.2 eV or, if that minimum is no hop away, by a way no higher than its lowest hop. Values are for the settled form unless they say otherwise. H was searched throughout one sphere, of radius 3.5 Å about an O, so its forms lie at different places. At +1 it's a hydroxyl. At −1 it was searched as H⁻ on metal, and separately as a hydroxyl beside two electrons that metals trap within 4.2 Å of the H, and a level takes the lower of those in each method unless it says otherwise. That second search mostly began by drawing two metals together as the O between them made way. It had no learned potential, hops or settling, so how fast its form arises is unknown, and charge 0 wasn't started from it. A formation energy has the Fermi level at the conduction edge, counts O from ½O₂ and H from ½H₂ at rest, and has Kumagai and Oba's correction for a charge's images. A level (q/q′) is the Fermi level at which those charges tie. Levels are counted from the same method's conduction edge in the perfect cell, with its atoms at rest, so a negative one is in the gap and a positive one in the band. That edge is at Γ, from a 2×2×2 mesh. Electrons that spread over more than a quarter of the atoms are the band's, and give no value. Atoms' shares and charges, lengths and harmonic wavenumbers are r²SCAN's. A free energy adds the ideal gas and three modes for each atom that comes or goes, and no other change in the film's vibrations or edges. To see whether the glass itself had relaxed, each full shell's form was undone, with any missing O put back in the best of up to 25 holes. A form one hop away wasn't, and may include such a gain. It's the end of one of the lowest few hops, and others may end lower. In, Ga and Zn count as bonded to O within 2.65, 2.35 and 2.5 Å, and to H within 2.45, 2.2 and 2.25. A bond to O is broken or made if it passes that by 0.15 Å on both sides. Coordinates are in Å from the O, the vacant site, the H or the middle of two H.", "film's_making": "The film is modelled by 8 cubic, periodic and stoichiometric cells of 171 atoms, with no surface and no hydrogen of their own. A learned potential cooled each from a melt, at 10 K/ps from 1,900 to 700 K, at no pressure. r²SCAN relaxed the cells to zero pressure, though a cube keeps a shear stress of about 1 GPa, and aged them: it put a vacancy (neutral, and +2) or a proton at each O, or a hydride beside each metal atom, relaxed, undid that and relaxed again, and kept any form that was over 0.04 eV lower with no O–O or metal–metal bond. A wider search can still find lower ones. A sputtered or ALD film isn't made so, and its structure may differ.", "known_errors": "At 34 sites r²SCAN's search was repeated with twice the effort and another seed. Of their 60 forms, 49 kept their energy within 0.05 eV. Seven came out lower, by up to 0.4 eV (about 30% of r²SCAN's gap), and four higher, by up to 0.75. Forms in five compositions were relaxed again in cells eight times as large, in r²SCAN at the lower cutoff and with no new search. Some bare vacancies then gave their electrons to the band, and fell by 0.4 to 1.5 eV (30% of r²SCAN's gap or more), so the small cell can hold forms that a film wouldn't. They were all three neutral ones whose filled level lay within 0.3 eV of the conduction edge, three of 13 from there to 0.7, and seven of nine at +1 within 0.6, but none of 13 deeper forms. With electrons kept at the defect, 39 levels moved by 0.05 eV (root mean square; 4% of that gap), and 81 formation energies by 0.06, but 20 others, in which more than five atoms move over 0.5 Å, by 0.18 (15%). At the same structures, 16 r²SCAN levels differed in VASP by 0.04 eV, and 40 formation energies by 0.07 (root mean squares; 3 and 5% of the gap). From each method's conduction edge, 29 levels lay on average 0.57 eV higher in r²SCAN than in the RPA with G₀W₀'s edge, and 0.40 higher in HSE06 (19 and 14% of G₀W₀'s gap). DD-PBE0's and HISS's differed from the RPA's by 2 and 5% of it (root mean squares), though their gaps are 17% wider. Those tests were made before the hydroxyl was searched at −1. With about twice the starts its energy stayed within 0.05 eV at 17 of 24 sites, fell at six, by up to 0.3 eV (about 25% of r²SCAN's gap), and rose at one, by 0.4. A site then also starts from the whole cell's other minima, which lowered about one in eight, by a median of 0.3 eV and up to 1.2. Others may be missed by as much. In cells eight times as large, 20 forms with two electrons trapped beside one H were relaxed again too. Five of the nine whose filled level lay over r²SCAN's conduction edge or within 0.3 eV of it gave them to the band, but none of 11 deeper ones. With their electrons kept, their levels moved by 0.05 eV (root mean square; 3% of r²SCAN's gap). With the hydroxyl, 13 r²SCAN levels differed in VASP by 0.02 eV (2% of the gap), and 11 lay on average 0.57 eV over the RPA's, HSE06's 0.36 over, DD-PBE0's 0.04 under and HISS's 0.06 over (19, 12, 1 and 2% of G₀W₀'s gap). The correction for images puts its whole charge at the H, which by a model of two point charges lowers its level by about 0.02 eV.", "lab_check": "We found no measured thermodynamic level or formation energy of this defect in an amorphous film, so those and their trends with composition are unchecked. r²SCAN and HSE06 make H a shallow donor in crystalline ZnO, In₂O₃ and β-Ga₂O₃, as H or muonium is observed to be, while DD-PBE0 and HISS put its (+1/−1) level 0.3 eV under β-Ga₂O₃'s conduction edge. In dense amorphous InGaZnO₄ each method makes the lowest H⁺ stabler than the lowest H⁻ up to the conduction edge, in all eight cells, and in HSE06 no neutral atom was stable at any of 58 sites, as measured carriers and muons imply. A hydroxyl beside two trapped electrons, which was searched after that check, is stabler than the cell's lowest H⁺ at the edge in one of them in DD-PBE0 and HISS, and in none in r²SCAN or HSE06. With no bar set, H⁻'s filled level there (at the 50 or so sites where it stood out from the valence band) was on average 27% shallower in HSE06 than a measured state that grows with H but may be OH's, and 3 to 6% deeper in HISS and DD-PBE0. Five of hydrogen's harmonic wavenumbers in crystalline ZnO and In₂O₃ were 5.3% from measured ones in r²SCAN (root mean square, with the stretches' anharmonicity taken out), which just misses our bar of 5%. HSE06's gap of amorphous InGaZnO₄ is 21% under measured ones, and DD-PBE0's and HISS's are 8 to 9% over.", "cell": {"atoms": "In18 Ga36 Zn18 O99", "side_Å": 13.02, "film's_density_g/cm³": 5.66}, "site": "cell 6, site 110, an O that was chosen at random, apart from its cell's others", "cell's_gap_eV": {"r²SCAN": 1.63, "HSE06": 2.75, "DD-PBE0": 3.81, "HISS": 3.72, "HSE06, relaxed": 2.82}, "calculated_static_permittivity_in_the_correction": 12.2, "charges": [{"charge": "+1", "starting_structures": "64, of which 21 went to another place or bonding", "hydrogen_is": "a hydroxyl", "hydrogen": [{"nearest_O_Å": 0.97, "next_O_Å": 2.05, "between_those_O_Å": 2.91, "nearest_O's_metals": "Ga at 1.87 Å (4 O), Zn at 2.02 Å (4 O)", "Bader_charge_e": 0.59}], "from_the_chosen_site_Å": 2.33, "film's_change": {"furthest_move": "In by 0.86 Å", "move_over_0.5_Å": "1 In and 1 Zn", "bonds_broken": "2 In–O and 1 Zn–O", "bonds_made": "3 In–O and 1 Zn–O"}, "atoms_within_3.5_Å_xyz": "H 0.00 0.00 0.00; O 0.86 0.42 -0.14; O -1.57 -0.34 1.27; Ga 1.12 1.29 -1.77; Zn -2.24 1.13 0.04; Zn 2.31 -0.27 1.09; In -0.51 0.79 2.67; O -1.97 0.90 -1.83; O 1.17 -1.61 2.04; O -1.28 2.38 1.29; Ga 0.60 -2.84 0.75; O 1.65 -2.44 -0.72; O 0.84 -0.14 -2.95; Ga 0.91 -1.87 -2.29; O 1.62 1.17 2.57; O -1.26 -2.99 0.33; O 0.10 2.79 -1.73; O -0.91 -2.14 -2.37; Ga -2.50 -1.93 1.25", "H's_wavenumbers_cm⁻¹": [3622, 969, 589], "formation_energy_eV": {"r²SCAN": -0.56, "HSE06": -0.25, "DD-PBE0": 0.21, "HISS": 0.22, "HSE06, relaxed": -0.2}, "of_which_the_images'_correction_in_r²SCAN_eV": 0.09, "to_add_for_a_free_energy_eV": {"for its H, against 0.05 bar of H₂": {"100 °C": 0.44}}}, {"charge": "0", "searched_without": "any start from the hydroxyl beside trapped electrons, which with one electron may be a form too, and the lowest", "starting_structures": "2, of which 2 gave electrons to the conduction band", "no_form": "r²SCAN found none here, and the hybrids weren't tried."}, {"charge": "−1", "searched_as": "H⁻ on metal", "starting_structures": "45, of which 6 went to another place or bonding and 6 gave electrons to the conduction band", "hydrogen_is": "H on metal", "hydrogen": [{"nearest_O_Å": 2.173, "its_metals": "In at 1.70 Å (5 O)", "Bader_charge_e": -0.31}], "from_the_chosen_site_Å": 2.88, "film's_change": {"furthest_move": "Zn by 0.63 Å", "move_over_0.5_Å": "1 Zn and 1 O", "bonds_broken": "1 Zn–O", "bonds_made": "1 In–O and 1 Zn–O"}, "atoms_within_3.5_Å_xyz": "H 0.00 0.00 0.00; In -0.10 0.40 -1.65; O -1.42 -0.51 1.57; Ga -1.09 1.25 1.91; O 2.13 1.02 -1.18; O -0.70 2.48 0.65; O 1.32 -1.82 -1.59; O -1.93 -0.46 -2.29; O 2.47 -1.44 1.17; Ga -0.84 -2.22 2.00; Ga 1.65 -2.63 0.08; In 3.16 0.35 0.58; O 0.01 -3.26 0.72; O 0.34 1.25 3.13; O -3.23 1.17 0.08; O -1.18 2.19 -2.39", "H's_wavenumbers_cm⁻¹": [1872, 639, 558], "highest_filled_Kohn–Sham_level_with_over_8%_on_H,_where_near_or_over_the_valence_edge_eV": {"r²SCAN": -1.17, "HSE06": -2.08, "DD-PBE0": -3.1, "HISS": -2.87, "HSE06, relaxed": -2.15}, "formation_energy_eV": {"r²SCAN": 1.13, "HSE06": 0.9, "DD-PBE0": 0.43, "HISS": 0.47, "HSE06, relaxed": 0.87}, "of_which_the_images'_correction_in_r²SCAN_eV": 0.11, "to_add_for_a_free_energy_eV": {"for its H, against 0.05 bar of H₂": {"100 °C": 0.3}}}, {"charge": "−1", "searched_as": "a hydroxyl beside two trapped electrons", "starting_structures": "97, of which 20 went to another place or bonding, 33 gave electrons to the conduction band and 1 trapped their charge elsewhere in the film", "hydrogen_is": "a hydroxyl", "hydrogen": [{"nearest_O_Å": 0.964, "next_O_Å": 1.92, "between_those_O_Å": 2.47, "nearest_O's_metals": "Ga at 2.09 Å (5 O), In at 2.13 Å (6 O), In at 2.48 Å (5 O)", "Bader_charge_e": 0.56}], "trapped_electrons": {"of_the_highest_filled_level": "Ga with 3 O has 20% (and gains 0.63 e), In with 5 O has 18% (and gains 0.53 e)", "closest_of_those_metals": "Ga–In at 2.72 Å, against 3.41 in the perfect film"}, "from_the_chosen_site_Å": 3.23, "film's_change": {"furthest_move": "O by 2.77 Å", "move_over_0.5_Å": "3 O and 1 Zn", "bonds_broken": "2 Ga–O and 1 Zn–O", "bonds_made": "2 In–O, 1 Ga–O and 1 Zn–O"}, "atoms_within_3.5_Å_xyz": "H 0.00 0.00 0.00; O 0.38 0.87 -0.17; O -1.51 0.05 1.18; Ga -0.89 1.81 1.20; Ga -0.85 -1.66 1.53; O 0.11 -2.47 0.15; In 0.02 1.10 -2.25; Ga 1.83 -1.82 -0.37; O 1.24 -1.08 -2.12; In 2.85 0.67 0.00; O 0.38 1.86 2.60; O -1.79 0.17 -2.70; O 2.11 1.69 -1.88; O 0.32 -1.51 2.92; O -0.75 3.22 0.07; In -3.42 -0.46 0.38", "H's_wavenumbers_cm⁻¹": [3725, 921, 663], "trapped_electrons'_Kohn–Sham_level_eV": {"r²SCAN": -1.08, "HSE06": -1.8, "DD-PBE0": -2.76, "HISS": -2.42, "HSE06, relaxed": -1.89}, "formation_energy_eV": {"r²SCAN": 1.44, "HSE06": 1.16, "DD-PBE0": 0.7, "HISS": 0.77, "HSE06, relaxed": 1.13}, "of_which_the_images'_correction_in_r²SCAN_eV": 0.09, "to_add_for_a_free_energy_eV": {"for its H, against 0.05 bar of H₂": {"100 °C": 0.44}}, "relaxed_at_+1,_in_r²SCAN_at_the_lower_cutoff": {"over_the_form_given_at_+1_eV": -0.1, "film's_furthest_atom_from_its_first_place_Å": 0.32}}], "level_(+1/−1)_from_the_conduction_edge_eV": {"r²SCAN": 0.85, "HSE06": 0.58, "DD-PBE0": 0.11, "HISS": 0.13, "HSE06, relaxed": 0.53}, "that_level_with_each_form_at_−1_eV": {"searched as H⁻ on metal": {"r²SCAN": 0.85, "HSE06": 0.58, "DD-PBE0": 0.11, "HISS": 0.13, "HSE06, relaxed": 0.53}, "searched as a hydroxyl beside two trapped electrons": {"r²SCAN": 1.0, "HSE06": 0.71, "DD-PBE0": 0.24, "HISS": 0.28, "HSE06, relaxed": 0.67}}, "stable_charge_at_the_conduction_edge,_before_any_hop": {"r²SCAN": "+1", "HSE06": "+1", "DD-PBE0": "+1", "HISS": "+1", "HSE06, relaxed": "+1"}, "those_methods_agree_on_it": true, "notes": ["In the second form at −1, the film doesn't go back once the defect is undone, but in r²SCAN stays 1.76 eV over where it began."], "note_on_the_runs": "A run of rough relaxations has up to four, with the time of all and the steps of the longest.", "run_times": ["rough r²SCAN relaxations of a search, in our DFT code, 33 runs (171 to 172 atoms): 49 to 555 s each on 8 vCPUs (AMD EPYC).", "relaxations with a learned potential, and not DFT, 2 runs (172 atoms): 7 s each on one shared H100.", "rough r²SCAN relaxations of a search, in our DFT code, 28 runs (171 to 172 atoms): 245 to 2,707 s each on 4 vCPUs (AMD EPYC, Intel Xeon).", "r²SCAN relaxation and single point, in our DFT code, 5 runs (171 to 172 atoms): 251 to 762 s each on 8 vCPUs (AMD EPYC, Intel Xeon).", "single points in HSE06, DD-PBE0, HISS, with the search for lower states, in our DFT code, 3 runs (171 to 172 atoms): 40 to 57 s each on one H200.", "HSE06 relaxation and single point, in our DFT code, 3 runs (171 to 172 atoms): 21 to 29 s each on one H200.", "r²SCAN force constants by finite differences, in our DFT code, 3 runs (172 atoms): 243 to 578 s each on 8 vCPUs (AMD EPYC, Intel Xeon).", "the molecule H₂ in each method, in our DFT code (2 atoms): 43 s on one H200.", "single points in HSE06, DD-PBE0, HISS, with the search for lower states, in our DFT code (172 atoms): 42 s on one H100.", "HSE06 relaxation and single point, in our DFT code (172 atoms): 25 s on one H100.", "single points in r²SCAN, HSE06, DD-PBE0, HISS, with the search for lower states, in our DFT code (171 atoms): 139 s on one H200.", "single points in HSE06, with the search for lower states, in our DFT code (171 atoms): 38 s on one H200."]}